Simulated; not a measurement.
{"formula": "C12H28O4P2S4", "space_group": "P-1", "property": "band gap", "method": {"name": "HSE06, without phonons or spin–orbit coupling, but for the values that name the coupling", "program": "dft", "known_error": "In our tests on crystals of molecules or rare-gas atoms, HSE06's gap was 2 to 4.6 eV narrower than our G₀W₀'s and 3.8 narrower than one measured band gap, though 0.3 above one edge of absorption."}, "notes": ["HSE06's band edges were sought on its k-mesh, at points where the ground state's bands lie at or near their edges, and where its own levels pointed to a narrower gap. So a place that symmetry doesn't fix is usually taken from those bands, and is only rough.", "Coordinates of k are in the reciprocal axes of the conventional cell."], "structure": {"cell": {"a": 7.889, "b": 8.214, "c": 8.447, "alpha": 97.42, "beta": 111.36, "gamma": 94.64}, "sites": [["C", "2i", 0.1355, 0.0225, 0.3889], ["C", "2i", 0.1274, 0.4265, 0.8204], ["C", "2i", 0.2217, 0.6273, 0.6536], ["C", "2i", 0.2613, 0.2295, 0.2488], ["C", "2i", 0.2477, 0.5823, 0.828], ["C", "2i", 0.2634, 0.0595, 0.2982], ["H", "2i", -0.0052, 0.035, 0.3078], ["H", "2i", -0.0175, 0.4372, 0.7534], ["H", "2i", 0.0791, 0.6452, 0.5864], ["H", "2i", 0.1225, 0.2441, 0.1656], ["H", "2i", 0.1397, 0.8974, 0.4192], ["H", "2i", 0.1485, 0.4025, 0.9498], ["H", "2i", 0.1777, 0.1105, 0.5094], ["H", "2i", 0.1624, 0.3212, 0.7511], ["H", "2i", 0.2548, 0.5275, 0.5759], ["H", "2i", 0.3062, 0.3232, 0.3651], ["H", "2i", 0.3108, 0.7408, 0.666], ["H", "2i", 0.3539, 0.2503, 0.1818], ["H", "2i", 0.3925, 0.5733, 0.8995], ["H", "2i", 0.4036, 0.042, 0.3766], ["P", "2i", 0.3261, 0.806, 0.1107], ["O", "2i", 0.1964, 0.721, 0.9226], ["O", "2i", 0.201, 0.9379, 0.1366], ["S", "2i", 0.4194, 0.6697, 0.2844], ["S", "2i", 0.4391, 0.0706, 0.9022]], "relaxed_in": "r²SCAN+rVV10", "starting_structure": "a measured one from the Crystallography Open Database"}, "values": {"band_gap_eV": 4.21, "gap_type": "direct", "valence_top_at": "near k = (0.06, −0.12, 0.33)", "conduction_bottom_at": "near k = (0.06, −0.12, 0.33)", "least_direct_gap_eV": 4.21, "band_gap_with_spin_orbit_eV": 4.22}, "ground_state": {"method": "r²SCAN+rVV10", "program": "dft", "energy_above_hull_meV_per_atom": 67, "band_gap_eV": 3.29, "magnetic_order": "none"}, "notes_on_the_results": {"notes": ["The valence bands are as high at the zone-boundary point k = (0, 0, 0.5), to within 0.01 eV.", "The gap with spin–orbit coupling is HSE06's, plus the 0.01 eV that the coupling adds to the gap in r²SCAN on this structure.", "The remaining notes are on the crystal's structure and ground state.", "Its volume ends 5% smaller than in the measured structure from which it began. The calculation leaves out thermal and zero-point expansion."]}, "run_times": {"this_property": ["HSE06 single point with band energies (50 atoms, 18 k-points, bands at 8 k-points): 16 s on 32 vCPUs (Intel Xeon).", "r²SCAN single point, 2 runs (50 atoms): 11 s (3×3×3 k-mesh) and 26 s (96 k-points) on 16 vCPUs (Intel Xeon).", "r²SCAN single point with band energies, 2 runs (50 atoms, 3×3×3 k-mesh): 7 s (bands at 40 k-points) and 25 s (bands at 108 k-points) on 16 vCPUs.", "r²SCAN+SOC single point with band energies (50 atoms, 3×3×3 k-mesh, with a search for the band edges over many further k-points): 13 s on 16 vCPUs (AMD EPYC).", "Together these used 30 vCPU-minutes.", "Of these, the runs added for a study of the band edges with spin–orbit coupling (methods run: r²SCAN, r²SCAN+SOC) used 22 vCPU-minutes.", "A calculation may also rest on runs that weren't added for it."]}}